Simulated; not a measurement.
{"formula": "YIrGa2", "space_group": "Cmcm", "property": "Mössbauer parameters", "of": {"nucleus": "193Ir"}, "method": {"name": "r²SCAN", "program": "dft", "known_error": "These runs use's own PAW data, which differ from the ground state's."}, "notes": ["Spin–orbit coupling is left out, which can move the gradients at and beside Ir. In our tests it moved some heavy elements' by next to nothing, and Bi's in Bi₂Se₃ by over half."], "values": {"sites": {"Ir": {"isomer_shift_mm_per_s": 0.5, "quadrupole_splitting_mm_per_s": 1.92, "Vzz_1e21_V_per_m2": 11.6, "asymmetry": 0.68, "Vzz_axis": "along c"}}}, "structure": {"cell": {"a": 4.276, "b": 10.164, "c": 6.726}, "sites": [["Y", "4c", 0, 0.0799, 0.25], ["Ir", "4c", 0, 0.7946, 0.25], ["Ga", "8f", 0, 0.3613, 0.0546]], "relaxed_in": "r²SCAN", "starting_structure": "a calculated one from the Alexandria database"}, "ground_state": {"method": "r²SCAN", "program": "dft", "energy_above_hull_meV_per_atom": 18, "magnetic_order": "none"}, "notes_on_the_results": {"notes": ["The parameters are for atoms at rest. Velocities are for the γ ray of 73 keV. The splitting has the sign of eQVzz, for the ground level's tabulated quadrupole moment Q of +751 mb (Stone, IAEA, INDC(NDS)-0833, 2021).", "By Löwdin's projections in the DFT code, Ir's d orbitals hold 8.11 electrons, and dxy + dx²−y² − (dxz + dyz)/2 − dz² is +0.04, with z along the axis of Vzz. These counts move charge from anions to cations, so they compare only between sites with like neighbours, and to about 0.03 electron. A positive imbalance makes Vzz more positive, but uneven p orbitals, which aren't counted, often outweigh it.", "The isomer shift is against Ir metal, from the density at the nucleus by a straight line that is fitted to the measured shifts of 7 sites. So few sites make the known error itself unsure, and five of them are complex ions, which we calculated in salts of our own choice.", "The remaining notes are on the crystal's structure and ground state.", "The crystal's relaxation began in space group P2_1/m with 8 atoms in the primitive cell, and ended within 0.03 Å of the higher symmetry of space group Cmcm."]}, "run_times": {"this_property": ["r²SCAN single point with electric field gradients (8 atoms, 2,688 k-points): 47 s on 4 vCPUs (Intel Xeon).", "r²SCAN single point with electric field gradients on a coarser k-mesh as a check (8 atoms, 1,344 k-points): 65 s on 4 vCPUs (Intel Xeon).", "r²SCAN single point (8 atoms, 600 k-points): 29 s on 4 vCPUs (AMD EPYC).", "Together these used 9.4 vCPU-minutes."]}}